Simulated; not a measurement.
{"material": "amorphous SiO₂/largely crystalline HfO₂ with an oxide layer of 75% Tc and 25% Te", "family": "dipole layers between amorphous silica and largely crystalline hafnia", "design": {"dopant": "Te", "codopant": "Tc", "share": 75}, "added_cations_1e14_per_cm2": {"Tc": 5.44, "Te": 1.81}, "method": "Learned potentials made this structure. NEP89 quenched the two films, and PET-MAD relaxed them, and then, with every mass set to 25 u, melted the middle of the stack at 5000 K, held it at 3200 K for 4.5 ps, cooled it to 1400 K in 9 ps and then to 100 K, and relaxed it. r²SCAN at 500 eV (PAW, Γ point, dipole correction) then relaxed it for up to 12 steps, towards 0.12 eV/Å. Atoms tagged 0 stayed where the potentials put them, and those tagged 2 moved as one body. The undoped stacks' and crystalline oxides' values were calculated beforehand in the DFT code, with the same PAW files. A threshold shift is the vacuum step of a blank, which is the same stack with a layer of HfO₂, less this stack's. In trials with Tc alone, no chain of bonds joined the silica to the hafnia in 8 of 11 cells. The shift of such a cell is that of two separate faces with the oxide between them, and not of a bonded gate stack.", "check_against_measurements": "This method missed its check: for six elements, differences between mean shifts were 0.32 V off, where 0.25 was allowed and predicting no change gives 0.44. That supports a large change's direction, and not its size. The other quantities are unchecked. No measured shift was compared for Tc. No measured shift was compared for Te.", "limits": "There is no silicon channel, gate metal or fixed charge, and the layer was put at the interface by hand. The potentials have no explicit long-range electrostatics. PET-MAD's energies favour large dipoles more than r²SCAN's do, so it probably exaggerates differences between layers. The slab's free faces can set its gap. The melt's height is fixed by an assumed volume for each oxide, which the added thickness mostly repeats.", "note": "This is one small glass. Its step scatters from glass to glass by 0.6 to 1.2 V, depending on the layer, so only the mean of many is a prediction. A state's shares are as the DFT code divides it among the atoms, and another division would give other shares.", "zero_of_the_shifts": "The blank only adds HfO₂ to HfO₂, which should shift nothing, yet its vacuum step lies 0.26 ± 0.05 V from that of the stack with no layer, for an unknown cause. So the zero of these shifts is unsure by about that much, and those from the blank were mostly more negative than the measured ones.", "r2SCAN": {"vacuum_step_hafnia_less_silica_eV": -0.86, "slab_gap_eV": 2.326, "highest_filled_state_shares": {"O": 0.95, "Si": 0.0, "Hf": 0.05, "Tc": 0.0, "Te": 0.0}, "lowest_empty_state_shares": {"O": 0.5, "Si": 0.0, "Hf": 0.01, "Tc": 0.49, "Te": 0.0}, "threshold_shift_V": -1.068, "largest_force_left_eV_per_angstrom": 0.116, "dopants": {"Tc": {"effective_coordination_number": 3.75, "oxygen_bond_angstrom": 1.71, "share_of_its_oxygens_on_Si": 0.04, "share_of_its_oxygens_on_Hf": 0.17}, "Te": {"effective_coordination_number": 3.43, "oxygen_bond_angstrom": 1.936, "share_of_its_oxygens_on_Si": 0.43, "share_of_its_oxygens_on_Hf": 0.43}}, "Si_O_Si_bridges": 46, "oxygens_on_one_Si": 4, "O_O_bonds": 0}, "structure_from_the_learned_potentials": {"cell_angstrom": [10.5, 10.5, 32.0], "elements": "O O O O Si O O Si Si Si O O Si O O O O Si Si O O O O O Si Si O Si O O O O O Si Si Si O Si Si Si Si O O O O O O Si O O O O O O O O O O Si Si Si O O Si O O Si O O O Si O O O O O Hf O O Hf O O O O Hf O O O O O O O Hf O Hf O Hf O O Hf O O Hf Hf Hf Hf O Hf Hf O O Hf O O Hf O O O O O O Hf Hf O Hf O O O O O Hf Hf Hf O O Hf O Hf O O Hf O O O O O O O Tc O O O O Tc Tc O O O Tc O O O Tc O Tc Te O O O O O O O O Te O O", "tags": "101101000001100010010001011001010111111110001101100101011110111010010001211112222122122111112211122211121112211212122121211121121212222212211222111111111111111111111111111111111", "positions_angstrom": [[1.705, 5.875, 10.664], [8.428, 9.501, 7.52], [1.228, 2.564, 9.706], [3.545, 5.942, 12.454], [6.46, 1.243, 6.043], [8.628, 7.994, 12.232], [7.334, 5.438, 5.76], [0.918, 10.482, 6.557], [5.293, 10.36, 8.288], [8.407, 6.592, 6.218], [3.147, 2.494, 6.126], [8.774, 5.534, 12.461], [7.177, 8.124, 11.443], [2.041, 4.934, 6.096], [6.105, 4.55, 8.01], [6.341, 0.931, 7.636], [5.199, 10.494, 9.9], [0.314, 2.493, 8.37], [7.405, 8.448, 8.215], [1.801, 10.013, 10.232], [0.814, 1.424, 7.28], [8.409, 8.034, 5.388], [5.873, 8.886, 7.827], [4.689, 5.397, 10.083], [0.693, 5.272, 6.964], [6.266, 0.355, 11.088], [6.106, 1.685, 12.043], [3.574, 0.929, 6.171], [9.287, 2.164, 8.763], [5.424, 2.928, 9.973], [3.861, 0.274, 7.647], [3.618, 0.178, 12.182], [2.281, 0.068, 5.659], [0.61, 9.353, 9.333], [2.133, 6.661, 12.006], [9.122, 4.588, 11.217], [1.144, 0.459, 16.805], [0.52, 6.318, 9.66], [9.104, 1.053, 9.973], [9.54, 6.866, 12.988], [2.394, 9.714, 11.703], [7.872, 6.982, 7.711], [10.147, 10.115, 5.609], [5.003, 0.852, 5.373], [6.526, 9.526, 11.964], [0.256, 7.889, 9.892], [0.218, 3.897, 7.629], [6.297, 3.149, 11.353], [2.015, 2.343, 12.17], [9.927, 5.966, 6.193], [1.153, 6.205, 8.192], [6.084, 6.931, 11.745], [7.592, 0.254, 5.383], [2.689, 8.161, 11.8], [3.555, 4.084, 8.137], [7.576, 0.78, 10.237], [5.64, 4.334, 12.245], [7.839, 3.612, 10.978], [0.69, 2.516, 11.245], [6.264, 4.364, 6.378], [4.976, 5.716, 11.656], [9.778, 10.178, 9.553], [9.63, 5.492, 9.941], [4.898, 4.13, 9.05], [9.973, 1.45, 11.302], [6.743, 2.852, 5.928], [3.355, 4.049, 6.511], [10.479, 3.868, 11.706], [0.94, 9.397, 7.761], [4.732, 4.597, 5.823], [8.635, 9.6, 5.91], [7.46, 8.306, 9.845], [4.574, 9.554, 24.811], [5.926, 4.101, 22.357], [3.953, 7.542, 18.994], [5.353, 7.62, 16.104], [9.76, 4.324, 21.413], [7.343, 0.808, 26.571], [2.045, 9.552, 24.605], [0.803, 2.555, 26.194], [7.342, 7.81, 26.583], [0.68, 4.32, 22.863], [7.342, 4.303, 26.577], [4.899, 4.308, 26.62], [4.221, 0.588, 20.987], [4.899, 7.802, 26.622], [4.578, 2.557, 24.806], [8.424, 7.756, 22.918], [8.423, 0.836, 22.983], [8.441, 4.316, 22.994], [3.188, 4.454, 22.882], [3.174, 0.719, 22.888], [6.048, 2.555, 26.2], [9.821, 9.554, 24.814], [4.335, 4.474, 21.141], [3.556, 2.576, 21.183], [7.167, 2.512, 22.547], [4.901, 0.807, 26.622], [7.294, 6.063, 24.622], [6.046, 9.554, 26.203], [0.613, 7.835, 22.715], [3.2, 7.729, 22.972], [9.721, 0.904, 21.133], [0.797, 6.055, 26.196], [1.887, 2.558, 22.442], [1.775, 9.53, 22.527], [2.926, 8.594, 16.671], [3.46, 7.805, 25.091], [6.042, 6.056, 26.203], [0.666, 0.796, 22.581], [0.47, 2.706, 20.977], [8.707, 7.806, 25.104], [5.437, 1.345, 19.411], [7.292, 9.556, 24.618], [7.03, 6.062, 22.467], [4.576, 6.057, 24.803], [10.155, 4.309, 26.624], [2.607, 0.758, 19.491], [2.096, 7.808, 26.569], [7.768, 10.291, 18.472], [9.823, 6.058, 24.81], [1.743, 6.096, 22.516], [7.023, 9.631, 22.437], [5.613, 9.485, 20.883], [3.462, 4.306, 25.088], [9.03, 1.05, 15.992], [8.972, 3.948, 15.009], [2.049, 2.557, 24.605], [5.945, 7.856, 22.782], [2.096, 4.302, 26.562], [4.509, 7.827, 21.318], [3.464, 0.805, 25.088], [8.71, 4.307, 25.103], [10.156, 0.806, 26.623], [9.825, 2.559, 24.81], [0.801, 9.552, 26.195], [0.552, 9.459, 20.776], [8.713, 0.806, 25.1], [2.096, 0.803, 26.559], [5.288, 4.089, 19.249], [9.626, 7.739, 21.227], [2.046, 6.061, 24.609], [10.154, 7.803, 26.627], [7.298, 2.561, 24.616], [8.341, 8.529, 16.525], [8.437, 2.588, 20.978], [0.365, 6.01, 20.974], [6.5, 7.846, 18.502], [4.479, 8.382, 17.31], [9.33, 7.987, 19.128], [6.86, 2.685, 17.367], [0.679, 6.842, 12.802], [2.597, 4.387, 19.35], [0.081, 1.66, 16.129], [8.326, 5.45, 15.429], [5.589, 6.131, 21.005], [3.474, 5.73, 17.238], [8.412, 5.633, 17.098], [5.433, 2.648, 18.245], [4.135, 2.543, 17.182], [8.519, 9.619, 21.121], [8.4, 5.998, 21.018], [2.735, 5.988, 18.731], [10.282, 0.751, 19.146], [7.987, 8.657, 18.166], [1.252, 10.093, 18.95], [5.06, 9.947, 17.502], [5.9, 0.99, 22.29], [0.792, 1.948, 14.486], [3.072, 6.221, 20.859], [0.101, 3.029, 17.095], [9.293, 6.819, 14.6], [3.118, 9.353, 21.054], [6.722, 5.479, 14.95], [2.491, 1.159, 13.566], [1.369, 10.214, 12.959], [1.22, 6.609, 18.405]]}, "structure_after_r2SCAN": {"cell_angstrom": [10.5, 10.5, 32.0], "elements": "O O O O Si O O Si Si Si O O Si O O O O Si Si O O O O O Si Si O Si O O O O O Si Si Si O Si Si Si Si O O O O O O Si O O O O O O O O O O Si Si Si O O Si O O Si O O O Si O O O O O Hf O O Hf O O O O Hf O O O O O O O Hf O Hf O Hf O O Hf O O Hf Hf Hf Hf O Hf Hf O O Hf O O Hf O O O O O O Hf Hf O Hf O O O O O Hf Hf Hf O O Hf O Hf O O Hf O O O O O O O Tc O O O O Tc Tc O O O Tc O O O Tc O Tc Te O O O O O O O O Te O O", "tags": "101101000001100010010001011001010111111110001101100101011110111010010001211112222122122111112211122211121112211212122121211121121212222212211222111111111111111111111111111111111", "positions_angstrom": [[1.721, 5.886, 10.662], [8.428, 9.501, 7.52], [1.233, 2.578, 9.699], [3.56, 5.96, 12.45], [6.46, 1.243, 6.043], [8.635, 8.002, 12.222], [7.334, 5.438, 5.76], [0.918, 10.482, 6.557], [5.293, 10.36, 8.288], [8.407, 6.592, 6.218], [3.147, 2.494, 6.126], [8.802, 5.542, 12.496], [7.184, 8.136, 11.439], [2.041, 4.934, 6.096], [6.105, 4.55, 8.01], [6.341, 0.931, 7.636], [5.21, 10.499, 9.897], [0.314, 2.493, 8.37], [7.405, 8.448, 8.215], [1.799, 10.032, 10.236], [0.814, 1.424, 7.28], [8.409, 8.034, 5.388], [5.873, 8.886, 7.827], [4.695, 5.4, 10.079], [0.693, 5.272, 6.964], [6.269, 0.364, 11.091], [6.107, 1.698, 12.034], [3.574, 0.929, 6.171], [9.287, 2.164, 8.763], [5.433, 2.936, 9.972], [3.861, 0.274, 7.647], [3.631, 0.194, 12.172], [2.281, 0.068, 5.659], [0.615, 9.364, 9.337], [2.149, 6.677, 12.002], [9.133, 4.603, 11.241], [1.153, 0.662, 16.89], [0.529, 6.327, 9.665], [9.111, 1.059, 9.979], [9.556, 6.892, 12.992], [2.403, 9.734, 11.705], [7.872, 6.982, 7.711], [10.147, 10.115, 5.609], [5.003, 0.852, 5.373], [6.531, 9.535, 11.964], [0.266, 7.897, 9.889], [0.218, 3.897, 7.629], [6.306, 3.164, 11.351], [2.034, 2.342, 12.153], [9.927, 5.966, 6.193], [1.153, 6.205, 8.192], [6.096, 6.938, 11.729], [7.592, 0.254, 5.383], [2.692, 8.177, 11.782], [3.555, 4.084, 8.137], [7.585, 0.786, 10.248], [5.648, 4.347, 12.242], [7.848, 3.634, 10.989], [0.704, 2.528, 11.241], [6.264, 4.364, 6.378], [4.988, 5.726, 11.65], [9.779, 10.183, 9.552], [9.641, 5.506, 9.961], [4.898, 4.13, 9.05], [9.988, 1.462, 11.299], [6.743, 2.852, 5.928], [3.355, 4.049, 6.511], [10.492, 3.875, 11.712], [0.94, 9.397, 7.761], [4.732, 4.597, 5.823], [8.635, 9.6, 5.91], [7.469, 8.319, 9.842], [4.147, 9.598, 24.804], [5.521, 4.136, 22.355], [3.57, 7.552, 18.954], [4.927, 7.595, 16.037], [9.36, 4.374, 21.409], [6.916, 0.851, 26.563], [1.618, 9.596, 24.597], [0.376, 2.598, 26.186], [6.916, 7.854, 26.575], [0.269, 4.363, 22.852], [6.916, 4.347, 26.57], [4.473, 4.352, 26.612], [3.83, 0.626, 20.993], [4.473, 7.846, 26.614], [4.152, 2.6, 24.798], [8.007, 7.815, 22.9], [8.02, 0.885, 22.971], [8.03, 4.359, 22.982], [2.773, 4.505, 22.873], [2.76, 0.753, 22.877], [5.621, 2.599, 26.192], [9.395, 9.597, 24.806], [3.934, 4.508, 21.163], [3.166, 2.62, 21.203], [6.766, 2.554, 22.548], [4.474, 0.85, 26.614], [6.867, 6.107, 24.614], [5.62, 9.598, 26.195], [0.194, 7.882, 22.716], [2.785, 7.768, 22.959], [9.313, 0.974, 21.099], [0.371, 6.099, 26.188], [1.478, 2.592, 22.428], [1.378, 9.557, 22.515], [2.5, 8.561, 16.637], [3.033, 7.848, 25.083], [5.616, 6.099, 26.195], [0.259, 0.82, 22.533], [0.068, 2.757, 20.969], [8.28, 7.85, 25.097], [5.041, 1.398, 19.389], [6.866, 9.6, 24.61], [6.624, 6.102, 22.46], [4.15, 6.1, 24.795], [9.728, 4.352, 26.617], [2.192, 0.828, 19.581], [1.669, 7.852, 26.561], [7.36, 10.33, 18.373], [9.396, 6.102, 24.802], [1.332, 6.145, 22.507], [6.63, 9.673, 22.423], [5.226, 9.523, 20.875], [3.036, 4.35, 25.08], [9.092, 1.414, 16.162], [9.166, 4.05, 15.038], [1.623, 2.601, 24.597], [5.535, 7.899, 22.775], [1.67, 4.345, 26.554], [4.12, 7.864, 21.31], [3.038, 0.849, 25.081], [8.284, 4.35, 25.095], [9.729, 0.85, 26.615], [9.399, 2.602, 24.803], [0.375, 9.596, 26.187], [0.181, 9.445, 20.739], [8.286, 0.85, 25.092], [1.669, 0.846, 26.551], [4.833, 4.141, 19.228], [9.219, 7.784, 21.219], [1.62, 6.105, 24.602], [9.727, 7.847, 26.619], [6.872, 2.604, 24.608], [7.993, 8.497, 16.47], [8.029, 2.628, 20.968], [-0.038, 6.06, 20.973], [6.106, 7.863, 18.413], [4.062, 8.358, 17.253], [8.892, 8.04, 19.111], [6.579, 2.801, 17.482], [0.694, 6.854, 12.792], [2.138, 4.414, 19.358], [0.187, 1.907, 16.178], [8.493, 5.514, 15.549], [5.188, 6.162, 21.006], [3.044, 5.72, 17.204], [8.732, 5.67, 17.201], [5.088, 2.708, 18.237], [3.885, 2.561, 17.072], [8.131, 9.674, 21.105], [7.992, 6.053, 21.015], [2.339, 5.99, 18.714], [9.938, 0.779, 19.13], [7.588, 8.691, 18.096], [0.903, 10.126, 18.99], [4.632, 9.931, 17.439], [5.5, 1.039, 22.28], [0.857, 2.022, 14.492], [2.671, 6.253, 20.845], [0.367, 3.317, 17.068], [9.334, 6.892, 14.61], [2.729, 9.384, 21.037], [6.85, 5.484, 15.228], [2.503, 1.176, 13.56], [1.384, 10.237, 12.962], [0.842, 6.674, 18.427]]}, "run_times": ["melt and quench of 2 cells with the learned potential PET-MAD, 64 runs (177 atoms): 2,347 to 5,969 s each on 4 vCPUs (AMD EPYC, Intel Xeon).", "r²SCAN relaxation, 125 runs (177 atoms): 145 to 1,381 s each on 16 vCPUs (AMD EPYC, Intel Xeon).", "HSE06 single point, 3 runs (177 atoms): 746 to 1,164 s each on 16 vCPUs (AMD EPYC)."]}